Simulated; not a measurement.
{"formula": "SrNb2V2O11", "space_group": "R-3m", "property": "band gap", "method": {"name": "HSE06, without phonons or spin–orbit coupling, but for the values that name the coupling", "program": "dft", "known_error": "In our tests on 25 oxides of early transition metals to which it gave 2 to 4 eV, HSE06 missed the measured gap, mostly an edge of absorption, by 0.4 eV on average, and was usually too wide."}, "notes": ["Coordinates of k are in the reciprocal axes of the conventional cell."], "values": {"band_gap_eV": 3.58, "gap_type": "direct", "valence_top_at": "Γ", "conduction_bottom_at": "Γ", "least_direct_gap_eV": 3.58, "band_gap_with_spin_orbit_eV": 3.54}, "measured": ["Measured on SrNb2V2O11 (Cm): band gap 2.01 eV (powder, UV-vis diffuse reflectance)."], "structure": {"cell": {"a": 5.548, "c": 26.999}, "sites": [["Sr", "3a", 0, 0, 0], ["Nb", "6c", 0, 0, 0.1289], ["V", "6c", 0, 0, 0.3929], ["O", "6c", 0, 0, 0.3325], ["O", "9d", 0.5, 0, 0.5], ["O", "18h", 0.1607, 0.8393, 0.0787]], "relaxed_in": "r²SCAN", "starting_structure": "a calculated one, made by putting other elements into a structure from the Materials Project or the Crystallography Open Database and relaxing it with the learned potential PET-OMat"}, "ground_state": {"method": "r²SCAN", "program": "dft", "energy_above_hull_meV_per_atom": 5, "band_gap_eV": 2.62, "magnetic_order": "none"}, "notes_on_the_results": {"notes": ["The valence bands are as high at the zone-boundary point k = (0, 0, 1.5), to within 0.01 eV.", "The gap with spin–orbit coupling is HSE06's, less the 0.04 eV that the coupling takes from the gap in r²SCAN on this structure."]}, "run_times": {"this_property": ["HSE06 single point (16 atoms, 32 k-points): 11 s on 16 vCPUs (AMD EPYC).", "r²SCAN+SOC single point with band energies (16 atoms, 32 k-points, with a search for the band edges over many further k-points): 8 s on 16 vCPUs (AMD EPYC).", "Together these used 5.1 vCPU-minutes.", "Of these, the runs added for a study of the band edges with spin–orbit coupling (methods run: r²SCAN+SOC) used 2.1 vCPU-minutes.", "A calculation may also rest on runs that weren't added for it."]}}